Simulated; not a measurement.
{"formula": "Ba2P2Se6", "space_group": "P2_1/c", "property": "point defect", "of": {"defect": "P vacancy"}, "method": {"name": "HSE06 supercell at one k-point, with the atoms held where r²SCAN+rVV10 left them after a search in PBEsol, and corrected for its size", "program": "VASP 6.6.1, with our DFT code for the band gap and the permittivities, and pydefect 0.10.1 for the correction", "known_error": "This sort of defect wasn't checked systematically, but donors' levels deeper than 0.1 eV were 0.3 eV from measured ones on average, and anion vacancies' 0.5 eV."}, "notes": ["Charges from +3 to −1 were calculated, in a supercell of 60 atoms whose images lie 10.6 Å apart. There, at one mean-value k-point, away from Γ, VASP relaxed 16 defect structures with PBEsol, and then, with r²SCAN+rVV10, the best at each charge that the defect held. A relaxation stops, often at its first step in the second functional, once it is predicted to gain under 4 meV more in the first or 8 meV in the second, and that gain is counted. One that runs out of steps may have up to 50 meV left. The size correction (after Kumagai and Oba) uses a static permittivity of 8.8 to 10.3 by axis.", "The remaining notes are on the crystal's structure and ground state.", "The gap in r²SCAN+rVV10 is typically 20 to 30% too narrow, by our tests."], "caution": "Some of these results are doubtful; see the notes after them.", "values": {"host_band_gap_eV": 3.13, "stable_charges": null, "transition_levels": [{"charges": "+1/-1", "above_valence_band_eV": 1.76, "below_conduction_band_eV": 1.37}]}, "structure": {"cell": {"a": 7.045, "b": 7.857, "c": 12.437, "beta": 123.68}, "sites": [["Ba", "4e", 0.2099, 0.0921, 0.2499], ["P", "4e", 0.1049, 0.6117, 0.0598], ["Se", "4e", 0.1455, 0.2022, 0.9633], ["Se", "4e", 0.2839, 0.7063, 0.9734], ["Se", "4e", 0.3257, 0.5175, 0.2571]], "relaxed_in": "r²SCAN+rVV10", "starting_structure": "a measured one from the Crystallography Open Database"}, "ground_state": {"method": "r²SCAN+rVV10", "program": "our DFT code", "energy_above_hull_meV_per_atom": 0, "magnetic_order": "none"}, "notes_on_the_results": {"notes": ["VASP then ran HSE06 on five of the defect's structures and on the perfect cell, with the atoms held. Those are the states that were stable in r²SCAN or might become so, and the hybrid hasn't tested any other charge. The valence-band top is the perfect cell's highest level, moved by r²SCAN's step from its k-point to the true top, and the gap of 3.1 eV is HSE06's by our DFT code.", "The study in r²SCAN has these doubts. A separate search, for the crystal's doping limits, found this defect lower, with a formation energy at the valence-band top of 6.28 eV at a charge of −2, 8.58 eV at −3 and 11.59 eV at −4. So which charges are stable isn't settled, nor is any level or energy that this undercuts. The hybrid ran only on its structures, so a level beside a charge of −2, −3 and −4 isn't settled here either.", "As the Fermi level rises through the gap, the defect's charge seems to go from +1 to −1. (+1/−1) lies 1.76 eV above the valence-band top and 1.37 eV below the conduction-band bottom. It takes more than one electron at once (negative U), and there the charge 0 lies 0.23 eV higher.", "Counting from the valence-band top, the study from r²SCAN+rVV10's energies, in the same gap, has (+1/−1) at 1.72 eV.", "At a charge of +1, one Se atom nearby moves 1.9 Å, into the empty site, and then has 2 Se at 2.34 Å and 1 P at 2.42 Å. At a charge of −1, its 3 nearest Se (at first 2.19 Å away) move about 0.25 Å inwards, and its nearest P (at first 2.25 Å away) moves about 0.05 Å inwards, and 4 atoms have between them formed 1 P–Se bond of 2.26 Å and 1 Se–Se bond of 2.41 Å.", "At a charge of +1 it has in effect become Se on P's site beside a vacancy of Se. No barrier to that change was calculated, so a plain vacancy may persist, with other levels. Only the nearest neighbours are listed, so longer bonds may be left out.", "HSE06 often makes so wide a gap too narrow, by a few tenths of an eV or, in the widest, by over 2 eV, so levels may lie further from one edge or both than is given, and one just inside the true gap may be missed.", "The remaining notes are on the crystal's structure and ground state.", "Learned potentials relaxed some other structures of this formula and put them higher, and DFT didn't calculate them, so one may still be lower."]}, "run_times": {"this_property": ["Our DFT code, r²SCAN single point, 2 runs (20 atoms): 11 s (24 k-points) and 58 s (72 k-points) on 4 vCPUs (Intel Xeon).", "Our DFT code, r²SCAN single point with band energies, 2 runs (20 atoms, 24 k-points): 19 s (bands at 65 k-points) and 27 s (bands at 55 k-points) on 16 vCPUs (AMD EPYC).", "Our DFT code, r²SCAN single point with band energies, 2 runs (20 atoms): 26 s (24 k-points, bands at 15 k-points) and 27 s (36 k-points, bands at 4 k-points) on 4 vCPUs.", "Our DFT code, HSE06 single point with band energies (20 atoms, 24 k-points, bands at 3 k-points): 3.5 min on 32 vCPUs (AMD EPYC).", "Our DFT code, r²SCAN DFPT Γ-point phonons, permittivity and Born charges with their ground state (20 atoms, 36 k-points, further k-points of its own for the field's response): 2.4 min on 16 vCPUs (AMD EPYC).", "pydefect, finite-size charge corrections, 21 runs: 1 to 3 s each on 4 vCPUs (AMD EPYC), summing to 51 s.", "Its runs, timed or not, include those on the perfect crystal, and the semilocal search for the defect's structures."]}}